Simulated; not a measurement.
{"material": "amorphous Nb₀.₇Si₀.₃O₂.₃₅ on Ge₇Sn", "family": "amorphous insulators on silicon, germanium and other cubic channels", "design": {"channel": "Ge7Sn", "host": "Nb", "guest": "Si", "share": 0.3, "nitrogen": 0}, "what": "one cell of amorphous Nb₀.₇Si₀.₃O₂.₃₅", "formula": "Nb22O73Si9", "method": "Quenched from the melt with the learned potential PET-MAD, which also gave the vibrations, and relaxed with its cell in r²SCAN (our DFT code). The gap with vibrations is from one snapshot, so its difference from the gap at rest is noisy. A gap is at Γ. It passes over one filled level for every 20 anions, and up to as many empty ones that are spread over fewer than ten atoms. The number of empty levels that are passed over is 4 in r²SCAN, 4 in HSE06, and in dielectric-dependent PBE0 4 at rest and 3 in the snapshot. So those four gaps may not all end on the same level. With 3 empty levels passed over in each, and the same filled ones, the gaps would be 3.65, 4.71, 6.15 and 5.82 eV. Our DFT code is version 0.2.0, and VASP is version 6.6.1, in our patched build r10. PET-MAD gives forces in two ways, as the gradient of its energy and by a quicker direct prediction, which needn't agree with it. This cell was quenched with the gradient, and the glasses in the method's own check against measurements with the direct forces. The optical permittivity is from r²SCAN in VASP.", "check_against_measurements": {"summary": "This method failed its check, against internal photoemission from one group on 12 channels and photoemission from seven groups on silicon. Between channels, a change in the insulator's conduction edge over the channel's valence edge was 0.68 eV off (root mean square), where 0.5 was allowed and predicting no change gives 0.70. A change of insulator was 0.69 eV off for electrons, against 0.64, and 0.87 for holes, against 0.92. Without silica, both were about twice as far off as predicting no change. Against internal photoemission, the conduction edges of insulators other than silica lay 0.5 eV too low on silicon, on average, and 0.5 eV too high on germanium. Barriers for holes were 0.7 eV too high on average, and Al₂O₃'s and HfO₂'s on silicon 0.9 to 2.3 eV too high. Nine of the alloy channels weren't compared, SiGe among them. The channel's gap, which the barrier for electrons subtracts, is unchecked, as are the density, the permittivity and the bonds.", "properties": {}}, "caveats": ["By our own rule, a cell is partly crystallised if its cations' strongest Bragg peak is over half a perfect crystal's. Glassy ones have 0.15 to 0.4 of it, and some lie between.", "The hybrid's gaps of these glasses can miss those of real films by about 2 eV either way. Silica's is 9.9 eV against a measured 8.9 (Afanas'ev and Stesmans, 2000)."], "quench_ps": 13.8, "partly_crystallised": false, "density_g_cm3": 3.211, "optical_permittivity_zz": 3.1, "gap_ev": {"r2scan": 3.806, "hse06": 4.859, "dielectric_dependent_pbe0": 6.3, "dielectric_dependent_pbe0_with_vibrations": 5.821}, "cations": {"Nb": {"anions_around": 5.182, "median_bond_angstrom": 1.929}, "Si": {"anions_around": 4.0, "median_bond_angstrom": 1.621}}, "largest_force_left_ev_angstrom": 0.044, "structure_from_learned_potential": {"lattice_angstrom": [[12.428, 0.0, 0.0], [0.0, 12.428, 0.0], [0.0, 0.0, 12.428]], "sites_fractional": [["O", 0.2389, 0.9959, 0.1625], ["Nb", 0.5136, 0.4015, 0.3645], ["Nb", 0.4093, 0.7943, 0.4111], ["Nb", 0.8215, 0.6384, 0.3159], ["O", 0.1993, 0.2887, 0.0617], ["O", 0.0548, 0.3865, 0.1993], ["O", 0.1621, 0.5501, 0.2787], ["Nb", 0.9982, 0.9496, 0.6236], ["Nb", 0.0107, 0.3311, 0.7495], ["O", 0.4639, 0.5528, 0.667], ["O", 0.5793, 0.5714, 0.0885], ["O", 0.3812, 0.3525, 0.6887], ["Nb", 0.2891, 0.199, 0.3787], ["Si", 0.0523, 0.4831, 0.2853], ["O", 0.4723, 0.717, 0.5246], ["O", 0.8262, 0.7441, 0.2072], ["O", 0.277, 0.2301, 0.5276], ["O", 0.635, 0.3639, 0.0318], ["Nb", 0.4464, 0.5212, 0.1295], ["O", 0.3867, 0.4105, 0.055], ["Si", 0.5724, 0.297, 0.9431], ["Nb", 0.4877, 0.0288, 0.6823], ["O", 0.0656, 0.6166, 0.0365], ["O", 0.8194, 0.9519, 0.091], ["O", 0.6544, 0.2015, 0.9107], ["O", 0.9129, 0.0178, 0.5417], ["O", 0.1409, 0.2893, 0.6818], ["O", 0.1374, 0.8848, 0.3466], ["O", 0.4789, 0.9063, 0.7545], ["Nb", 0.5711, 0.8319, 0.8923], ["O", 0.3889, 0.3241, 0.3774], ["O", 0.5417, 0.3888, 0.8469], ["Si", 0.5232, 0.602, 0.562], ["O", 0.6577, 0.1021, 0.3415], ["O", 0.4346, 0.789, 0.9498], ["O", 0.6204, 0.9833, 0.9047], ["O", 0.2682, 0.2172, 0.8413], ["Nb", 0.8067, 0.8075, 0.0668], ["O", 0.951, 0.5649, 0.2771], ["O", 0.0354, 0.4342, 0.8362], ["O", 0.543, 0.4167, 0.2203], ["O", 0.804, 0.5339, 0.0688], ["Si", 0.919, 0.0897, 0.8459], ["O", 0.9452, 0.0732, 0.9707], ["O", 0.303, 0.4215, 0.8654], ["O", 0.2769, 0.7024, 0.4143], ["Nb", 0.6993, 0.4684, 0.1306], ["O", 0.3574, 0.1022, 0.6868], ["O", 0.2139, 0.7565, 0.193], ["Nb", 0.2754, 0.6516, 0.274], ["O", 0.6473, 0.6261, 0.5852], ["O", 0.0194, 0.5952, 0.6053], ["Si", 0.1196, 0.2777, 0.1673], ["O", 0.9562, 0.8001, 0.621], ["O", 0.354, 0.6361, 0.0782], ["O", 0.0974, 0.8508, 0.0424], ["O", 0.7641, 0.358, 0.2232], ["O", 0.4543, 0.2406, 0.9652], ["O", 0.4146, 0.5963, 0.8804], ["Nb", 0.3108, 0.3028, 0.9598], ["O", 0.9902, 0.0145, 0.7647], ["O", 0.0342, 0.1852, 0.1424], ["O", 0.8529, 0.2634, 0.4124], ["O", 0.0467, 0.4371, 0.4111], ["O", 0.1362, 0.9492, 0.5557], ["Nb", 0.7562, 0.2402, 0.3167], ["Si", 0.1956, 0.9513, 0.4384], ["Nb", 0.2865, 0.2424, 0.6826], ["Si", 0.67, 0.0882, 0.8495], ["O", 0.5289, 0.0329, 0.5361], ["O", 0.7996, 0.7324, 0.4362], ["Nb", 0.1426, 0.8992, 0.1844], ["O", 0.4131, 0.1154, 0.3367], ["O", 0.2329, 0.7142, 0.9171], ["Nb", 0.7583, 0.7298, 0.5872], ["O", 0.514, 0.5168, 0.4647], ["Nb", 0.9563, 0.4819, 0.5243], ["O", 0.7937, 0.0692, 0.8183], ["O", 0.9239, 0.3801, 0.6308], ["O", 0.037, 0.7013, 0.7979], ["Nb", 0.0762, 0.7257, 0.9541], ["O", 0.2042, 0.0766, 0.4021], ["O", 0.7054, 0.5629, 0.2752], ["Nb", 0.9255, 0.0732, 0.1255], ["O", 0.5285, 0.8953, 0.362], ["O", 0.8431, 0.6572, 0.6973], ["O", 0.9441, 0.2153, 0.8201], ["O", 0.8393, 0.5308, 0.461], ["O", 0.3827, 0.5324, 0.2688], ["O", 0.8242, 0.1437, 0.2089], ["Si", 0.3516, 0.6886, 0.9561], ["O", 0.6223, 0.3078, 0.3952], ["O", 0.9091, 0.7703, 0.9714], ["O", 0.4183, 0.7401, 0.2769], ["Nb", 0.5348, 0.0401, 0.3868], ["Si", 0.9703, 0.6861, 0.6911], ["Nb", 0.4309, 0.4747, 0.7935], ["O", 0.6678, 0.7928, 0.0104], ["O", 0.7098, 0.8565, 0.6153], ["O", 0.3221, 0.9134, 0.4564], ["O", 0.2007, 0.255, 0.27], ["O", 0.5984, 0.1096, 0.7394], ["O", 0.6212, 0.7453, 0.7975], ["O", 0.0033, 0.977, 0.2031]]}, "structure_after_r2scan": {"lattice_angstrom": [[12.171, 0.218, 0.112], [0.218, 12.781, 0.018], [0.112, 0.018, 11.523]], "sites_fractional": [["O", 0.2066, 0.9551, 0.102], ["Nb", 0.4999, 0.407, 0.3844], ["Nb", 0.4073, 0.801, 0.4248], ["Nb", 0.8375, 0.6275, 0.2706], ["O", 0.2247, 0.2493, 0.0627], ["O", 0.0864, 0.3867, 0.1683], ["O", 0.1952, 0.5337, 0.2747], ["Nb", 0.9677, 0.9025, 0.6108], ["Nb", 0.9779, 0.2933, 0.7553], ["O", 0.5159, 0.5721, 0.7007], ["O", 0.5784, 0.5655, 0.087], ["O", 0.3699, 0.4171, 0.6579], ["Nb", 0.2657, 0.215, 0.4294], ["Si", 0.0785, 0.4797, 0.2632], ["O", 0.4882, 0.7148, 0.5292], ["O", 0.8222, 0.7411, 0.1663], ["O", 0.1994, 0.3078, 0.5473], ["O", 0.6631, 0.3794, 0.0234], ["Nb", 0.4497, 0.5175, 0.1406], ["O", 0.3757, 0.415, 0.0557], ["Si", 0.594, 0.3014, 0.9505], ["Nb", 0.4362, 0.0904, 0.7213], ["O", 0.053, 0.5973, 0.9928], ["O", 0.8331, 0.9628, 0.0512], ["O", 0.6815, 0.2078, 0.9191], ["O", 0.9116, 0.9887, 0.5147], ["O", 0.1354, 0.289, 0.7695], ["O", 0.1476, 0.9205, 0.3448], ["O", 0.4159, 0.9761, 0.8036], ["Nb", 0.5489, 0.8682, 0.8979], ["O", 0.376, 0.3319, 0.4083], ["O", 0.5324, 0.3779, 0.8494], ["Si", 0.5574, 0.6117, 0.5722], ["O", 0.6403, 0.104, 0.3677], ["O", 0.4349, 0.7774, 0.9544], ["O", 0.5931, 0.0113, 0.9374], ["O", 0.3492, 0.2032, 0.8218], ["Nb", 0.8234, 0.8206, 0.0272], ["O", 0.9853, 0.5717, 0.249], ["O", 0.916, 0.3447, 0.8769], ["O", 0.5419, 0.4066, 0.2226], ["O", 0.8253, 0.5356, 0.1136], ["Si", 0.9015, 0.0634, 0.8174], ["O", 0.9419, 0.1026, 0.9423], ["O", 0.2992, 0.3914, 0.8522], ["O", 0.2758, 0.7103, 0.4332], ["Nb", 0.7068, 0.4638, 0.1513], ["O", 0.3421, 0.1822, 0.6103], ["O", 0.1734, 0.7461, 0.2149], ["Nb", 0.2746, 0.6606, 0.2814], ["O", 0.6842, 0.6408, 0.5792], ["O", 0.1021, 0.5595, 0.5816], ["Si", 0.1281, 0.2648, 0.1662], ["O", 0.0025, 0.7486, 0.5508], ["O", 0.3461, 0.6374, 0.1012], ["O", 0.0194, 0.8201, 0.0652], ["O", 0.7633, 0.3541, 0.2438], ["O", 0.4864, 0.2435, 0.0072], ["O", 0.3749, 0.589, 0.8864], ["Nb", 0.341, 0.2929, 0.9698], ["O", 0.9624, 0.9585, 0.7674], ["O", 0.029, 0.1908, 0.1396], ["O", 0.8398, 0.2255, 0.4317], ["O", 0.0516, 0.4242, 0.3897], ["O", 0.1224, 0.9243, 0.5775], ["Nb", 0.739, 0.2263, 0.332], ["Si", 0.1913, 0.9619, 0.4655], ["Nb", 0.2736, 0.3005, 0.6939], ["Si", 0.6572, 0.0955, 0.8615], ["O", 0.5021, 0.0369, 0.5777], ["O", 0.8212, 0.7362, 0.3926], ["Nb", 0.1106, 0.8914, 0.1827], ["O", 0.3941, 0.127, 0.3734], ["O", 0.2212, 0.7401, 0.9458], ["Nb", 0.8224, 0.6993, 0.5501], ["O", 0.5373, 0.5128, 0.4905], ["Nb", 0.9826, 0.4809, 0.5226], ["O", 0.7706, 0.0458, 0.8114], ["O", 0.9377, 0.3758, 0.6219], ["O", 0.0806, 0.703, 0.7634], ["Nb", 0.0614, 0.72, 0.9369], ["O", 0.1938, 0.0907, 0.4652], ["O", 0.7037, 0.5632, 0.2894], ["Nb", 0.9162, 0.0874, 0.1098], ["O", 0.518, 0.9038, 0.375], ["O", 0.915, 0.6014, 0.6531], ["O", 0.9298, 0.1585, 0.7276], ["O", 0.8724, 0.5515, 0.4449], ["O", 0.4086, 0.5436, 0.2974], ["O", 0.7997, 0.1484, 0.1927], ["Si", 0.3409, 0.6925, 0.9698], ["O", 0.6101, 0.31, 0.4125], ["O", 0.8987, 0.7586, 0.9045], ["O", 0.4056, 0.7575, 0.2745], ["Nb", 0.5143, 0.0435, 0.418], ["Si", 0.0363, 0.6587, 0.6466], ["Nb", 0.4321, 0.481, 0.7897], ["O", 0.6753, 0.8142, 0.9836], ["O", 0.8206, 0.821, 0.6284], ["O", 0.3199, 0.919, 0.4803], ["O", 0.192, 0.2416, 0.2892], ["O", 0.5732, 0.1371, 0.7591], ["O", 0.5888, 0.8322, 0.7613], ["O", 0.9859, 0.9925, 0.204]]}, "run_times": ["r²SCAN and HSE06 on the channel's crystal in our DFT code (8 atoms): 55 s on 16 vCPUs (Intel Xeon).", "melt and quench of the insulator on the channel with PET-MAD, 10 runs (238 atoms): 558 to 3,204 s each on 16 vCPUs (AMD EPYC, Intel Xeon).", "r²SCAN relaxation of the stack in our DFT code, 10 runs (238 atoms): 328 to 592 s each on 16 vCPUs (AMD EPYC, Intel Xeon).", "melt, quench and vibrations of the glass with PET-MAD, on its energy's gradient, 6 runs (104 atoms): 2,928 to 3,468 s each on 4 vCPUs (AMD EPYC, Intel Xeon).", "r²SCAN relaxation of the glass in our DFT code, 6 runs (104 atoms): 152 to 930 s each on 16 vCPUs (AMD EPYC, Intel Xeon).", "levels of the glass in our DFT code, once with HSE06 and twice with dielectric-dependent PBE0, 6 runs (104 atoms): 268 to 694 s each on 16 vCPUs (AMD EPYC, Intel Xeon)."]}